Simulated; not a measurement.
{"formula": "Ni5IrZn2", "space_group": "P-1", "property": "magnetic ground state among collinear orders", "method": {"name": "r²SCAN", "program": "dft", "known_error": "On metals of V to Ni other than oxides and halides in our tests, it told rightly whether a magnet has a net moment or is an antiferromagnet in 82 of 96, made strong magnets' net moments 14% too large on average, and gave moments to 13 of 22 that have no magnetic order. Its competing phases and elements may have used any of our builds. Put on one zero, their energies agreed within 0.13 meV per atom in nine of ten, but about one magnetic run in fifty ended in another state."}, "notes": ["The moments are spins alone, and a site's is that within a sphere whose radius is about 0.4 of its atom's shortest bond.", "A label such as Ni1 counts that element's sites, in the structure's order.", "The values with spin–orbit coupling rest on a further run, with no atom moved and the spins started along c. All the others leave it out.", "Moments that are too large can reverse the polarisation's sign, as they do in iron.", "In our tests r²SCAN made most magnetic metals' net moments too large, a few by over half. A weak moment can be several times too large, and even a large one may not be real."], "caution": "Some of these results are doubtful; see the notes after them.", "values": {"magnetic_order": "ferromagnetic", "kind_of_order_is_decided_in_this_method": true, "net_moment_μB_per_formula_unit": 2.97, "magnetisation_T": 0.37, "site_moments_μB": {"Ni1": 0.51, "Ni2": 0.5, "Ni3": 0.72, "Ni4": 0.66, "Ni5": 0.56, "Ir": 0.34}, "spin_polarisation_at_fermi_level_percent": -54, "with_spin_orbit": {"sizes_of_spin_moments_μB": {"Ni": {"from": 0.5, "to": 0.7}, "Ir": 0.32}, "net_spin_moment_μB_per_formula_unit": 2.91}, "without_it_on_the_same_k_points": {"sizes_of_spin_moments_μB": {"Ni": {"from": 0.5, "to": 0.72}, "Ir": 0.34}, "net_spin_moment_μB_per_formula_unit": 2.98}, "list_of_orders": [{"order": "parallel spins", "energy_meV_per_magnetic_atom": 0}, {"order": "spins opposed in half of the Ni2–Ni3 pairs at 2.49 Å, none of the Ni4–Ni5 pairs at 2.50 Å, none of the Ni1–Ni4 pairs at 2.53 Å and all of the Ni3–Ni3 pairs at 2.60 Å", "energy_meV_per_magnetic_atom": 13.9}, {"order": "spins opposed in none of the Ni2–Ni3 pairs at 2.49 Å, none of the Ni4–Ni5 pairs at 2.50 Å, half of the Ni1–Ni4 pairs at 2.53 Å and none of the Ni3–Ni3 pairs at 2.60 Å (0.2 to 0.6 μB on Ni and 0.1 μB on Ir)", "energy_meV_per_magnetic_atom": 19.4}]}, "structure": {"cell": {"a": 5.138, "b": 5.154, "c": 7.477, "alpha": 69.91, "beta": 89.95, "gamma": 89.75}, "sites": [["Ni", "2i", 0.0001, 0.1285, 0.2501], ["Ni", "2i", 0.0014, 0.6206, 0.247], ["Ni", "2i", 0.2474, 0.4964, 1.0005], ["Ni", "2i", 0.2478, 0.7482, 0.4972], ["Ni", "2i", 0.4999, 0.3747, 0.7491], ["Ir", "2i", 0.4969, 0.1317, 0.2522], ["Zn", "2i", 0.2374, 0.2605, 0.5032], ["Zn", "2i", 0.245, 0.9976, 0.9982]], "relaxed_in": "r²SCAN", "starting_structure": "a calculated one from the Alexandria database"}, "ground_state": {"method": "r²SCAN", "program": "dft", "energy_above_hull_meV_per_atom": 41}, "notes_on_the_results": {"notes": ["By their coarse meshes of k-points, the list's energies can be several meV off.", "The polarisation is averaged over about 0.1 eV, and is negative since it favours the minority spin.", "This is the lowest state found from 46 collinear starts. The list's distances and energies, per Ni, are from rougher runs with fewer k-points, on the structure relaxed from parallel spins. With the two compared states relaxed and with the full k-points, the best other state lies 13.2 meV per Ni higher. The list leaves out further states, from +23 up."]}}